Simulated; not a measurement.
{"formula": "Mn2Ni9Sn", "space_group": "P4/mmm", "property": "relaxed structure and formation energy", "method": {"name": "r²SCAN", "program": "dft", "known_error": "On magnetic metals in our tests, it missed measured formation enthalpies by 0.08 eV per atom and volumes by 2% on average. Its competing phases and elements may have used any of our builds. Put on one zero, their energies agreed within 0.13 meV per atom in nine of ten, but about one magnetic run in fifty ended in another state."}, "notes": ["A learned potential took the relaxation's first steps, and DFT finished it. No distortion of lower symmetry was looked for, except any that an order of spins or orbitals brings, so the crystal may be unstable against one.", "The values with spin–orbit coupling rest on a further run, with no atom moved and the spins started along c. All the others leave it out.", "The hull is built from a list of measured and predicted phases of these elements, in the same method. Most of those were relaxed by a learned potential and then loosely by DFT, which in a few left the potential's cell as it was.", "In our tests the cohesive energies of 22 transition metals missed by 0.4 eV per atom on average, and a compound carries its elements' errors in proportion.", "The states at the Fermi level are averaged over about 0.1 eV.", "A label such as Ni1 counts that element's sites, in the structure's order.", "Our list of phases has no other structure of this formula, so none was compared.", "r²SCAN puts grey tin, the reference for Sn, about 0.1 eV per atom too far below white tin, the metal (against the real difference in Mehl et al., arXiv:2010.07168). So a metal's formation energy can be about 0.1 eV too high for each Sn atom, as our fit to measured intermetallics also finds, with a wide scatter. That changes its energy above the hull only where elemental Sn is a competing phase.", "r²SCAN can give a metal moments that are too large, or that the real one lacks, and can choose the wrong order."], "structure": {"cell": {"a": 3.609, "c": 10.738}, "sites": [["Mn", "2g", 0, 0, 0.3387], ["Ni", "1c", 0.5, 0.5, 0], ["Ni", "2e", 0, 0.5, 0.5], ["Ni", "2h", 0.5, 0.5, 0.3367], ["Ni", "4i", 0, 0.5, 0.1767], ["Sn", "1a", 0, 0, 0]], "relaxed_in": "r²SCAN", "before_relaxation": {"source": "a calculated one from the Alexandria database", "space_group": "P4/mmm", "cell": {"a": 3.635, "c": 10.817}, "sites": [["Mn", "2g", 0, 0, 0.3386], ["Ni", "1c", 0.5, 0.5, 0], ["Ni", "2e", 0, 0.5, 0.5], ["Ni", "2h", 0.5, 0.5, 0.3372], ["Ni", "4i", 0, 0.5, 0.1779], ["Sn", "1a", 0, 0, 0]]}}, "values": {"formation_energy_eV_per_atom": -0.165, "energy_above_hull_meV_per_atom": 15, "cohesive_energy_eV_per_atom": 4.46, "band_gap_eV": 0.0, "states_at_fermi_level_per_eV_per_atom": 0.52, "unenhanced_sommerfeld_coefficient_mJ_per_K2_per_mol_of_atoms": 1.24, "density_g_per_cm3": 8.98, "volume_Å3_per_atom": 11.66, "magnetic_order": "ferromagnetic", "kind_of_order_is_decided_in_this_method": true, "net_moment_μB_per_formula_unit": 11.9, "formation_energy_with_spin_orbit_eV_per_atom": -0.164, "band_gap_with_spin_orbit_eV": 0.0, "states_at_fermi_level_with_spin_orbit_per_eV_per_atom": 0.52, "dimensions_of_bonding": 3, "is_polar": false, "nearest_neighbours_Å": {"Ni–Ni": 2.49, "Mn–Ni": 2.5, "Ni–Sn": 2.55}, "neighbours": {"Mn": "12 Ni (4 at 2.50, 4 at 2.51 and 4 at 2.55 Å) [cuboctahedron]", "Ni1": "4 Sn at 2.55 Å and 8 Ni at 2.62 Å [cuboctahedron]", "Ni2": "4 Mn at 2.50 Å and 8 Ni (4 at 2.52 and 4 at 2.55 Å) [cuboctahedron]", "Ni3": "8 Ni (4 at 2.49 and 4 at 2.52 Å) and 4 Mn at 2.55 Å [cuboctahedron]", "Ni4": "8 Ni (2 at 2.49, 4 at 2.55 and 2 at 2.62 Å), 2 Mn at 2.51 Å and 2 Sn at 2.62 Å [cuboctahedron]", "Sn": "12 Ni (4 at 2.55 and 8 at 2.62 Å) [cuboctahedron]"}, "shortest_distances_of_other_pairs_Å": {"Mn–Mn": 3.46, "Sn–Sn": 3.61, "Mn–Sn": 3.64}, "lowest_mixture_of_other_formulas": [{"formula": "MnNi3", "space_group": "Pm-3m", "share_of_atoms": 0.667, "formation_energy_eV_per_atom": -0.203, "structure_is_from": "the Materials Project"}, {"formula": "Ni3Sn2", "space_group": "Pnma", "share_of_atoms": 0.208, "formation_energy_eV_per_atom": -0.215, "structure_is_from": "the Materials Project"}, {"formula": "Ni", "share_of_atoms": 0.125}], "energy_above_that_mixture_meV_per_atom": 15}, "notes_on_the_results": {"notes": ["The formation energy is relative to antiferromagnetic δ-Mn (lower in r²SCAN than its usual form), ferromagnetic fcc Ni and grey Sn.", "The relaxed crystal is itself among the listed phases, one from Alexandria."]}, "run_times": {"relaxation_and_ground_state": ["The learned potential PET-OMat, first guess at the structure, which DFT may not use (12 atoms): 10 s on 4 vCPUs (AMD EPYC).", "r²SCAN single point, 6 runs (12 atoms, spin-polarised): from 15 s (100 k-points) to 39 s (324 k-points, light settings) on 4 vCPUs (AMD EPYC), summing to 2.5 min.", "r²SCAN single point, 13 runs (spin-polarised): from 13 s (12 atoms, 588 k-points) to 72 s (48 atoms, 96 k-points, light settings) on 16 vCPUs (AMD EPYC), summing to 7.2 min.", "r²SCAN relaxation, 3 runs (spin-polarised): from 15 s (12 atoms, 300 k-points, 5 steps) to 71 s (24 atoms, 392 k-points, 4 steps) on 16 vCPUs (AMD EPYC), summing to 1.8 min.", "r²SCAN single point with band energies (12 atoms, 588 k-points, bands at 170 k-points, spin-polarised): 29 s on 16 vCPUs (AMD EPYC).", "r²SCAN single point with density of states (12 atoms, 128 k-points, 1,024-point k-mesh for the density of states, spin-polarised): 15 s on 16 vCPUs (AMD EPYC).", "r²SCAN+SOC single point with density of states (12 atoms, 128 k-points, 1,024-point k-mesh for the density of states): 38 s on 16 vCPUs (AMD EPYC).", "Together these used 2.9 vCPU-hours."]}}